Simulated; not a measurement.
{"reaction": "Zr(allyl)(NMe2)3 → Zr(NMe2)3 + allyl", "what": "Loss of allyl from (allyl)tris(dimethylamido)zirconium as a radical, in the gas", "ligands": {"allyl": "allyl", "NMe2": "dimethylamido"}, "about": "Each species is calculated as one uncharged molecule in vacuum, in its lowest form found, whatever its form in a real solid, liquid or vapour. Molecules are chosen to fill series, and some have never been made.", "series": ["Loss of allyl from M(allyl)(NMe2)3 as a radical, in the gas", "Loss of X from Zr(NMe2)3X as a radical, in the gas"], "method": {"program": "The DFT code, in Gaussian basis sets, with all electrons and scalar relativity (X2C).", "structures": "Shapes, conformers and spins were searched with the learned potential OrbMol-v2. The lowest few of each spin were then relaxed in PBE0-D3(BJ), which also gave the harmonic vibrations. That used x2c-TZVPPall on C and H, and the energies' basis on other atoms.", "energies": "Single points on those structures, each with a search for lower electronic states, in x2c-TZVPPall (quadruple zeta from K on) with added diffuse functions, and with no counterpoise correction. Open shells are unrestricted, and so is a singlet where that lowers it. Each species has the spin that is lowest in ωB97M-V, which is the main method. ωB97M(2) is a double hybrid. Its second-order term can fail badly for a partly filled d shell, above all in the first row.", "CCSD(T)": "On restricted Hartree–Fock orbitals, in x2c-TZVPPall, plus MP2's change on going to x2c-QZVPPall with added diffuse functions. Hf to Hg instead have cc-pwCVTZ-PP and cc-pwCVQZ-PP, with core potentials. The valence is correlated, with any shells just under it, and the rest is frozen. It isn't extrapolated to a complete basis. Where CCSD(T)'s reference wasn't Hartree–Fock's lowest determinant, both runs of MP2 kept that reference, by maximum overlap. ", "thermal_terms": "An ideal gas at 1 bar, of rigid rotors with PBE0-D3(BJ)'s unscaled harmonic vibrations. The entropy of modes under about 100 cm⁻¹ is damped by Grimme's formula. Only one conformer counts, so entropies and free energies of floppy molecules are rough. All the methods share these terms, and the spin–orbit shift.", "charges_and_bond_orders": "Intrinsic charges and spin populations come from the DFT code's own form of intrinsic atomic orbitals, and bond orders are Wiberg–Mayer indices in similar orbitals.", "spin_orbit_coupling": "Its shift is that of self-consistent two-component PBE0, in a triple-zeta basis with spin–orbit core potentials on heavy atoms. A light degenerate radical has its first-order lowering instead, and a free F, Cl or Br atom has its hydride's shift plus that lowering (an atom's from the DFT code's built-in PBE atom)."}, "check_against_measurements": "This reaction counts as unchecked, as the check had too few cases like it. On 30 measured transition metals' bond enthalpies (nearly all to F, Cl or methyl, and none of them to Zr or Hf), ωB97M-V is off by a mean of 18 kJ/mol (4.8%), and passes the marks that were set beforehand.", "check_of_the_search": "Of 139 random reactions that were searched again, with 2.5 times the effort and other random starts, 0 of 263 species and 2 of 32 saddles came out over 4 kJ/mol lower. The largest fall in a barrier was 41 kJ/mol (13%). The reaction enthalpies moved by a mean of 0.1 kJ/mol (0.04%). That leaves out 1 whose repeat hadn't ended.", "doubts": ["Some of these results are doubtful; see the notes after them."], "products_less_reactants": {"enthalpy_at_298_K_kJ_per_mol": {"ωB97M-V": 275.2, "PBE0-D3(BJ)": 257.7, "r²SCAN-D4": 246.0, "ωB97M(2)": 276.2, "CCSD(T)": 270.4}, "agreement": "The 5 values agree on its sign. They span 30 kJ/mol, or 11% of ωB97M-V's.", "its_parts_kJ_per_mol": {"ωB97M-V electronic energy": 282.2, "spin–orbit shift": -0.1, "PBE0-D3(BJ) zero-point energy": -8.5, "heating to 298 K": 1.6}, "PBE0-D3(BJ)_entropy_at_298_K_J_per_mol_K": 175, "ωB97M-V_Gibbs_energy_at_1_bar_kJ_per_mol": {"298 K": 223, "500 K": 187, "700 K": 152}, "D3(BJ)_dispersion's_part_of_PBE0's_value_kJ_per_mol": 24.9}, "the_broken_bond_in_PBE0-D3(BJ)": {"ligand": "allyl", "binds": "by 3 of its 3 possible donor atoms", "distances_Å": {"Zr–C": [2.448, 2.512, 2.528]}, "sum_of_those_bonds'_orders": 0.96, "ligand's_intrinsic_charge_e": -0.39, "ligand's_Bader_charge_e": -0.56, "electronic_energy_to_part_the_unrelaxed_fragments_kJ_per_mol": 334, "their_relaxation_afterwards_kJ_per_mol": {"the rest": -47, "the ligand": -22}}, "ceilings_on_the_rate": {"method": "A rough ceiling, as no path was searched: the equilibrium constant, times the rate at which the two products would rejoin if every collision of hard spheres 5 Å across did so, and at most kT/h. A barrier to rejoining, a change of spin or the need to line up makes the real rate lower, perhaps by powers of ten. It's the forward rate alone, in the high-pressure limit, so a small molecule at a reactor's pressure can be far slower, and a surface far faster. The rates aren't checked against measurements, and an error of 10 kJ/mol changes one 8-fold at 300 °C. The methods share their entropies, whose error can be tenfold too, and isn't in the spread.", "200 °C": {"log10_of_the_rate_per_s": {"ωB97M-V": -11.4, "PBE0-D3(BJ)": -9.4, "r²SCAN-D4": -8.1, "ωB97M(2)": -11.5, "CCSD(T)": -10.8}, "spread_across_methods_in_powers_of_ten": 3.3, "in_ωB97M-V": {"set_by": "the products' parting", "ΔH_kJ_per_mol": 273, "log10_of_the_prefactor_of_exp(−ΔH/RT)_per_s": 18.8}}, "300 °C": {"log10_of_the_rate_per_s": {"ωB97M-V": -6.1, "PBE0-D3(BJ)": -4.5, "r²SCAN-D4": -3.4, "ωB97M(2)": -6.2, "CCSD(T)": -5.7}, "spread_across_methods_in_powers_of_ten": 2.8, "in_ωB97M-V": {"set_by": "the products' parting", "ΔH_kJ_per_mol": 272, "log10_of_the_prefactor_of_exp(−ΔH/RT)_per_s": 18.7}}, "400 °C": {"log10_of_the_rate_per_s": {"ωB97M-V": -2.4, "PBE0-D3(BJ)": -1.1, "r²SCAN-D4": -0.1, "ωB97M(2)": -2.5, "CCSD(T)": -2.0}, "spread_across_methods_in_powers_of_ten": 2.3, "in_ωB97M-V": {"set_by": "the products' parting", "ΔH_kJ_per_mol": 271, "log10_of_the_prefactor_of_exp(−ΔH/RT)_per_s": 18.6}}}, "species": [{"species": "Zr(allyl)(NMe2)3", "name": "(allyl)tris(dimethylamido)zirconium", "formula": "C9H23N3Zr", "spin": "singlet", "starts_relaxed": {"by the learned potential": 32, "by DFT, until clearly higher": 2}, "in_PBE0-D3(BJ)": {"bonds_to_the_centre": [{"ligand": "allyl", "count": 1, "binds": "by 3 of its 3 possible donor atoms", "distances_Å": {"Zr–C": [2.448, 2.512, 2.528]}, "sum_of_those_bonds'_orders": 0.96, "ligand's_intrinsic_charge_e": -0.39}, {"ligand": "NMe2", "count": 1, "distances_Å": {"Zr–N": 2.061}, "bond_order": 0.95, "relaxed_force_constant_N_per_m": 257, "ligand's_intrinsic_charge_e": -0.32}, {"ligand": "NMe2", "count": 2, "distances_Å": {"Zr–N": 2.045}, "bond_order": 0.97, "relaxed_force_constant_N_per_m": 261, "ligand's_intrinsic_charge_e": -0.32}], "angles_degrees": {"N–Zr–N": [100, 107, 111], "N–Zr–allyl": [111, 116]}, "centre's_charge_e": {"intrinsic": 1.34, "Bader": 2.31}, "dipole_moment_D": 0.75, "highest_filled_level_eV": -5.61, "orbital_gap_eV": 4.92, "zero_point_energy_kJ_per_mol": 821.8, "entropy_at_298_K_J_per_mol_K": 609, "strongest_harmonic_infrared_bands_[cm⁻¹,km/mol]": [[978, 336], [1287, 158], [2958, 385], [2964, 360], [2996, 198]], "atoms_Å": "Zr 0.000 0.000 0.000; C -2.214 -0.455 -0.939; C -1.588 0.313 -1.921; C -0.377 -0.011 -2.500; H -3.119 -0.097 -0.468; H -2.069 -1.534 -0.938; H -1.933 1.339 -2.038; H 0.116 0.674 -3.173; H -0.060 -1.052 -2.552; C 2.776 0.080 -1.794; N 1.963 0.143 -0.614; C 2.775 0.465 0.542; H 3.257 1.047 -2.015; H 3.588 -0.654 -1.682; H 2.189 -0.207 -2.664; H 2.171 0.513 1.455; H 3.553 -0.293 0.713; H 3.279 1.437 0.436; C 1.109 -2.725 1.206; N 0.087 -1.717 1.106; C -1.074 -2.032 1.900; H 1.971 -2.450 0.597; H 1.450 -2.855 2.243; H 0.750 -3.707 0.862; H -0.832 -2.103 2.970; H -1.846 -1.260 1.795; H -1.534 -2.987 1.603; C -0.781 1.757 2.546; N -0.361 1.629 1.180; C -0.054 2.896 0.567; H -1.698 2.357 2.639; H -0.981 0.777 2.984; H -0.013 2.245 3.166; H 0.303 2.756 -0.462; H 0.736 3.438 1.108; H -0.933 3.555 0.518"}}, {"species": "Zr(NMe2)3", "name": "tris(dimethylamido)zirconium", "formula": "C6H18N3Zr", "spin": "doublet", "⟨S²⟩_in_ωB97M-V": 0.752, "starts_relaxed": {"by the learned potential": 32, "by DFT, until clearly higher": 1}, "in_PBE0-D3(BJ)": {"bonds_to_the_centre": [{"ligand": "NMe2", "count": 3, "distances_Å": {"Zr–N": 2.038}, "bond_order": 1.01, "relaxed_force_constant_N_per_m": 280, "ligand's_intrinsic_charge_e": -0.32}], "angles_degrees": {"N–Zr–N": [120]}, "centre's_charge_e": {"intrinsic": 0.97, "Bader": 1.82}, "centre's_intrinsic_spin_population": 1.06, "dipole_moment_D": 0.15, "highest_filled_level_eV": -3.89, "orbital_gap_eV": 3.01, "zero_point_energy_kJ_per_mol": 639.4, "entropy_at_298_K_J_per_mol_K": 526, "strongest_harmonic_infrared_bands_[cm⁻¹,km/mol]": [[549, 135], [982, 383], [1288, 153], [2968, 727], [3006, 228]], "atoms_Å": "Zr 0.000 0.000 0.000; C 1.768 2.464 -0.883; N 0.737 1.900 -0.054; C 0.171 2.877 0.843; H 2.158 1.722 -1.584; H 1.389 3.305 -1.481; H 2.613 2.841 -0.289; H 0.935 3.313 1.503; H -0.584 2.424 1.495; H -0.311 3.705 0.303; C -2.217 -1.719 1.071; N -1.838 -0.353 0.808; C -2.877 0.574 1.168; H -1.401 -2.409 0.830; H -3.095 -2.025 0.484; H -2.457 -1.877 2.132; H -3.108 0.536 2.243; H -2.591 1.600 0.924; H -3.810 0.362 0.627; C 2.380 -1.300 -1.291; N 0.989 -1.499 -0.965; C 0.509 -2.780 -1.409; H 2.557 -1.315 -2.376; H 3.017 -2.074 -0.840; H 2.740 -0.338 -0.911; H -0.555 -2.899 -1.192; H 0.632 -2.901 -2.495; H 1.046 -3.610 -0.926"}}, {"species": "allyl", "name": "allyl radical", "formula": "C3H5", "smiles": "[CH2]C=C", "spin": "doublet", "⟨S²⟩_in_ωB97M-V": 0.783}], "notes_on_the_results": {"doubts": ["The DFT code warned of allyl in CCSD(T) (reference not lowest), so that method's value is less sure."]}, "run_times": ["search over shapes, conformers and spins, with the learned potential OrbMol-v2, 3 runs (8 to 36 atoms): 24 to 458 s each on 4 vCPUs (AMD EPYC).", "PBE0-D3(BJ) relaxations and vibrations, in the DFT code, 2 runs (28 to 36 atoms): 262 to 726 s each on 16 vCPUs (AMD EPYC).", "single points in four functionals, with PBE0's charges and bond orders, in the DFT code, 2 runs (28 to 36 atoms): 202 to 279 s each on 16 vCPUs (AMD EPYC).", "PBE0-D3(BJ) relaxations and vibrations, in the DFT code (8 atoms): 36 s on 4 vCPUs (AMD EPYC).", "single points in four functionals, with PBE0's charges and bond orders, in the DFT code (8 atoms): 14 s on 4 vCPUs (AMD EPYC).", "PBE0 single points without and with spin–orbit coupling, in the DFT code (36 atoms): 32 s on 16 vCPUs (AMD EPYC).", "CCSD(T) in a triple-zeta basis, and MP2 in a quadruple-zeta one, in the DFT code, 2 runs (28 to 36 atoms): 71 to 113 s each on one H200.", "PBE0 single points without and with spin–orbit coupling, in the DFT code (28 atoms): 133 s on 8 vCPUs (AMD EPYC).", "PBE0 single points without and with spin–orbit coupling, in the DFT code (8 atoms): 6 s on 4 vCPUs (AMD EPYC).", "CCSD(T) in a triple-zeta basis, and MP2 in a quadruple-zeta one, in the DFT code, 2 runs (8 atoms): 27 to 34 s each on 8 vCPUs (AMD EPYC).", "PBE0-D3(BJ) single points of the two unrelaxed fragments, in the DFT code (28 atoms): 51 s on 8 vCPUs (AMD EPYC)."]}